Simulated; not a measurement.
{"film": "amorphous In–Sn oxide (In:Sn = 5:1)", "defect": "a proton", "series": "Protons in whole cells of amorphous oxides, from film to film", "method": "Plane-wave PAW DFT in our DFT code, at the one k-point (¼, ¼, ¼) and at the film's own fixed lattice. r²SCAN found the structures, with the middle of a smooth cutoff at 330 eV in the searches and then at 540 eV. HSE06, DD-PBE0 and HISS are single points at those structures, at 510 eV. DD-PBE0 has 1/ε∞ = 0.242 of exact exchange, by the film's calculated ε∞, and HISS is a double range-separated hybrid. An even number of electrons was relaxed without spin, and then tested for a lower magnetic state in r²SCAN, but not in the hybrids. \"HSE06, relaxed\" has each structure converged again in HSE06. The search alone was at the k-point (½, ½, ½). A site is named by the metals about its O in the perfect film. The proton was relaxed from three starts on every O, and from more on the lower ones, with no anneal of the film. The hydride was relaxed in holes throughout the cell, and again about the lowest. A minimum or a hop wasn't kept if its atoms that move over 0.5 Å are 20 or more, and form a chain across the cell, and so join their own images. A glass can relax for good when it's disturbed. So at low or limiting minima the defect was undone and the film relaxed, and any gain of over 0.05 eV was added back there, and at each minimum that is nearer to that film than to the first. That test can miss a gain, so a low site may still owe some of its depth to one. It can also find a gain that a form hadn't taken, which puts that form too high. At −1, H was also searched throughout the cell as a hydroxyl beside two electrons that metals trap, mostly by drawing two metals together as the O between them made way, or by making room for a lone pair on any Sn, Sb or Ge. That search was at (¼, ¼, ¼), and passed over any form whose undoing left the glass itself lower. Each such form has its own correction for images. It had no hops, so how fast it arises is unknown. Hops between those minima were then tried in rounds, the likeliest to carry the flow first, by nudged elastic bands or from guessed saddles, and each saddle was converged and relaxed down both sides. It gets the lesser of their gains, and lies no lower than either. A converged elastic band also joins its own ends, at its top, and a low one that failed to was run longer, with twice the images. A band can step over a narrow saddle or a gain, or pass through a minimum or a hop that spans the cell, and so may join its ends too low. The search paired only minima whose O lie within 3.5 Å in the perfect film, and tried at most two hops between two O. But the film can shift two O together, so a last stage also allowed pairs whose O lie further apart, and any hop that was guessed to be low. It tried those that were likely to lower the way across, in up to six rounds. The long-range barrier is the top of the lowest way that was found from a site to its own periodic image, over the cell's lowest site, without the zero-point energy. The diffusivity D is that of one defect in equilibrium on the whole periodic network, as the mean of three axes. The search aims at the lowest way in any direction, so D is often that of one channel, which repeats from cell to cell. Rates are from harmonic transition-state theory with quantum modes and no thermal expansion, times Skodje and Truhlar's tunnelling factor for a parabolic barrier. A prefactor is one saddle's rate divided by exp(−barrier/kT), so it includes the zero-point energy, which the barrier leaves out. Every method's rate has r²SCAN's prefactor, in which any other mode within 15 cm⁻¹ of zero counts as 15. The modes are the whole cell's, at the search's settings. A site's share of the time includes its vibrations' free energy, and a rate from the lowest site counts only for that site's share. Only the sites and saddles that matter most were converged at 540 eV, and have their own hybrids and modes. The rest keep the search's energies, moved as those moved on average, though a hybrid can reorder them by a few tenths of an eV. A step's free energy is never taken as lower than that of either end. Where unconverged minima more than halved D in that way, the weightiest were converged too. A missed hop would make D too low, and a missed deeper site too high. A real film also has rarer and deeper sites than one cell, and other defects that trap, so fewer defects should move more slowly there. A formation energy has the Fermi level at the same method's conduction edge, with the atoms at rest, counts O from ½O₂ and H from ½H₂, and has Kumagai and Oba's correction for a charge's images, as the mean over the cell's converged structures at that charge. The level is the Fermi level at which the lowest forms that were found at the two charges tie, wherever they lie in the cell. It's counted from that edge, so one in the gap is negative. D at the edge is for the Fermi level at the conduction edge, if the proton freely becomes the cell's lowest hydride or, where that was searched, its lowest hydroxyl beside two trapped electrons, which are assumed not to move. It counts H's own three modes in each. A hydride can in fact hop, which may raise it by several decades where the (+1/−1) level is in the gap, while a lower form at −1 would lower it. A metal counts as bonded to O and to H within 2.65 and 2.45 Å for In and 2.6 and 2.35 Å for Sn. A bond to O is broken or made if it passes that by 0.15 Å on both sides.", "film's_making": "The film is modelled by 6 cubic and periodic cells of 155 atoms, with no surface and no hydrogen of their own. They're fully oxidised (In at +3, Sn at +4), so no cation dopes them, and they have no carriers. A learned potential cooled each from a melt, at 30 K/ps from 1,900 to 700 K, at no pressure. Its cations began mixed at random, and cells so small can't show whether they would separate. 3 more of this film's cells were dropped for beginning to crystallise. r²SCAN relaxed the cells to zero pressure, though a cube keeps a shear stress, mostly of 1 to 2 GPa, and aged them: it put a vacancy (neutral, and +2) or a proton at each O, or a hydride beside each metal atom, relaxed, undid that and relaxed again, and kept forms that were over 0.04 eV lower with no O–O or metal–metal bond. A wider search can still find lower ones. A sputtered or ALD film isn't made so, and its structure may differ.", "known_errors": "The following tests are of the same methods in amorphous In–Ga–Zn oxides, and not in this film. In six cells of different compositions, r²SCAN's search went on with more starts at every O and about 70% more hops, but within its limits on which minima it pairs. That moved the barrier by at most 0.04 eV (3%), and D at 300 °C by at most 0.4 of a decade. An anneal by a learned potential, of 32 ps at up to 900 K, then led to a deeper site in two, by 0.12 and 0.18 eV (9 and 15% of the barrier, and about a decade in D), or in all six, by up to 0.5, if changes that span the cell count. In 14 cells the lowest site and the two weightiest saddles were converged again in a cell eight times as large, in r²SCAN at the lower cutoff and with no new search. The heights of 27 saddles moved by 0.12 eV (root mean square; 9% of the mean barrier), and by up to 0.3, while 1 didn't converge. None of those cells was of lowered density. Some of a site's depth in a hybrid may be a gain of the film's that r²SCAN lacks. The remaining tests were of single hops in such films. At the full cutoff and with opposite finite differences, 12 hops' r²SCAN prefactors moved by 0.08 of a decade (root mean square; 20%), but the harmonic approximation itself wasn't tested. At the same structures, 31 r²SCAN barriers differed in VASP by 0.05 eV (root mean square; 6%). Against the RPA at the same structures, 36 barriers of defects with H were on average 12% lower in r²SCAN, and 7 to 8% in HSE06 and DD-PBE0, while HISS's scattered by 12%. For 24 of bare vacancies, the root mean square difference was 5% in HSE06 and DD-PBE0, 10% in r²SCAN and 14% in HISS.", "lab_check": "Nothing that this method gives for defects in this film has been checked against measurements. Against six measured amorphous oxides with Sn or Mg, HSE06's gaps were on average 31% too narrow, and HISS's and DD-PBE0's 12 and 15% off (root mean squares). What follows is of the same method in oxides of In, Ga and Zn alone. For H⁺ in crystalline In₂O₃, HSE06's diffusivity at 450 °C was 6 times the measured one, within our bar of 30 times, but its activation energy was 44% (0.21 eV) too high, which misses our bar of 25%. In amorphous InGaZnO₄, HSE06's diffusivity (a geometric mean of eight cells) was off from four measured ones by a factor of 12 (from the logarithms' root mean square), within the bar of 30, being about 12 times too low at 100 °C and 19 times too high at 400. Its activation energy was 54% (0.44 eV) over the slope through those four, which misses the bar of 25%, and the other methods' were 46 to 68% over. The search was widened after the first comparison, in which HSE06 had a factor of 14 and 61%. The four are from one study, by way of a later paper's figure, of films rich in H whose ratio we took to be 1:1:1, and don't lie on one line: deuterium's slope up to 200 °C is 0.89 eV, and H's from 300 °C is 1.29. In crystalline ZnO, where we set no bar as measured slopes disagree, HSE06's diffusivity at 300 °C was about 85 times two measured ones, which traps may lower. Models of films' anneals and transistors' drift that were built on like calculations have missed their tests against measurements.", "cell": {"name": "cell 5", "atoms": "In50 Sn10 O95", "side_Å": 12.66, "film's_density_g/cm³": 6.92, "defects_per_cm³": "5e+20"}, "search": "426 relaxations and 360 tried hops gave 264 minima and 294 saddles that were kept. Of those, 5 sites and 14 tops were converged at 540 eV and kept, which in r²SCAN at 300 °C have 100% of the defect's time and 78% of the resistance. The main ones are given.", "lowest_sites": [{"site": "O 146 (In4)", "hydrogen": [{"nearest_O_Å": 0.993, "next_O_Å": 1.78, "between_those_O_Å": 2.76, "nearest_O's_metals": "In at 2.17 Å (5 O), In at 2.31 Å (6 O), In at 2.33 Å (6 O)", "Bader_charge_e": 0.62}], "film's_change": {"furthest_move": "In by 0.81 Å", "move_over_0.5_Å": "1 In", "bonds_broken": "2 In–O", "bonds_made": "2 In–O"}, "over_the_lowest_eV": {"r²SCAN": 0.0, "HSE06": 0.0, "DD-PBE0": 0.0, "HISS": 0.0, "HSE06, relaxed": 0.0}, "share_of_the_defect's_time_in_r²SCAN": {"100 °C": "1%", "400 °C": "1%"}}, {"site": "O 89 (In3)", "hydrogen": [{"nearest_O_Å": 0.995, "next_O_Å": 1.7, "between_those_O_Å": 2.69, "nearest_O's_metals": "In at 2.04 Å (5 O), In at 2.08 Å (5 O)", "Bader_charge_e": 0.62}], "film's_change": {"furthest_move": "In by 1.47 Å", "move_over_0.5_Å": "2 In and 3 O", "bonds_broken": "4 In–O", "bonds_made": "4 In–O"}, "over_the_lowest_eV": {"r²SCAN": 0.04, "HSE06": 0.15, "DD-PBE0": 0.14, "HISS": 0.25}, "share_of_the_defect's_time_in_r²SCAN": {"100 °C": "98%", "400 °C": "91%"}, "notes": ["Converging it again in HSE06 moved an atom by 0.7 Å, to another structure, so that has no value."]}], "lowest_way_across_in_r²SCAN": {"steps": 24, "sites": "O 99 (In2Sn), O 103 (In2Sn2), O 133 (In2Sn), O 104 (In3Sn), O 126 (In3), O 127 (In3Sn), O 128 (In2Sn), O 145 (In3Sn), O 108 (In2Sn), O 110 (In3), O 115 (In2Sn), O 113 (In3), O 125 (In2Sn), O 99 (In2Sn)"}, "limiting_steps": [{"step": "the proton turns on its O", "top": "a saddle", "sites": ["In2Sn"], "H_moves_Å": 2.49, "film's_change": {"furthest_move": "O by 0.52 Å", "move_over_0.5_Å": "1 O", "bonds_broken": "1 In–O", "bonds_made": "1 In–O"}, "hydrogen": [{"nearest_O_Å": 0.958, "next_O_Å": 2.07, "between_those_O_Å": 2.96, "nearest_O's_metals": "In at 2.05 Å (7 O), In at 2.12 Å (5 O)", "Bader_charge_e": 0.54}], "atoms_within_3.5_Å_of_the_moving_H_xyz": "H 0.00 0.00 0.00; O 0.62 -0.20 0.71; O -1.77 0.80 -0.72; O 0.09 -0.55 -2.05; Sn 0.01 1.56 -1.73; In -1.54 -1.55 -0.99; In -0.64 -0.43 2.32; O 1.87 1.57 -1.00; O -1.30 -2.04 1.04; In 2.00 1.37 1.09; O 0.26 2.01 2.25; O 2.67 -1.60 -0.29; Sn 1.68 -1.79 -1.98; O -0.44 3.30 -0.76", "imaginary_wavenumber_cm⁻¹": 438, "over_the_lowest_site_eV": {"r²SCAN": 1.34, "HSE06": 1.32, "DD-PBE0": 1.32, "HISS": 1.32, "HSE06, relaxed": 1.28}, "prefactor_from_r²SCAN's_lowest_site_THz": {"100 °C": 320.0, "200 °C": 350.0, "300 °C": 370.0, "400 °C": 400.0}, "share_of_the_network's_resistance_in_r²SCAN": {"100 °C": "23%", "400 °C": "8%"}, "sets_the_barrier_in": ["r²SCAN"]}, {"step": "the proton turns on its O", "top": "a saddle", "sites": ["In3"], "H_moves_Å": 2.7, "film's_change": {"furthest_move": "O by 0.75 Å", "move_over_0.5_Å": "1 O"}, "hydrogen": [{"nearest_O_Å": 0.984, "next_O_Å": 1.92, "between_those_O_Å": 2.78, "nearest_O's_metals": "In at 2.12 Å (6 O), In at 2.28 Å (6 O), In at 2.36 Å (6 O)", "Bader_charge_e": 0.57}], "atoms_within_3.5_Å_of_the_moving_H_xyz": "H 0.00 0.00 0.00; O 0.34 -0.89 0.26; O -1.06 0.95 -1.28; In -0.27 -1.21 -1.75; In 1.07 0.52 1.90; O 2.08 1.40 0.24; O -0.47 1.87 1.76; In -1.72 2.34 0.18; O -2.47 -0.63 1.67; In 2.48 -1.81 -0.14; O 1.90 -1.33 -2.16; O -2.34 -1.68 -1.35; O 2.38 -1.27 2.02; O 0.13 -0.57 3.44", "imaginary_wavenumber_cm⁻¹": 201, "over_the_lowest_site_eV": {"r²SCAN": 1.33, "HSE06": 1.35, "DD-PBE0": 1.35, "HISS": 1.37, "HSE06, relaxed": 1.34}, "prefactor_from_r²SCAN's_lowest_site_THz": {"100 °C": 78.0, "200 °C": 80.0, "300 °C": 83.0, "400 °C": 85.0}, "share_of_the_network's_resistance_in_r²SCAN": {"100 °C": "16%", "400 °C": "11%"}}, {"step": "the proton turns on its O", "top": "a saddle", "sites": ["In2Sn"], "H_moves_Å": 2.22, "film's_change": {"furthest_move": "O by 0.36 Å"}, "hydrogen": [{"nearest_O_Å": 0.972, "next_O_Å": 2.13, "between_those_O_Å": 2.73, "nearest_O's_metals": "Sn at 2.04 Å (5 O), In at 2.25 Å (6 O)", "Bader_charge_e": 0.57}], "atoms_within_3.5_Å_of_the_moving_H_xyz": "H 0.00 0.00 0.00; O 0.56 0.77 -0.20; O -1.29 -0.72 -1.53; O 0.88 -1.66 1.02; Sn 0.05 0.80 -2.17; In 1.27 0.43 1.91; In -0.75 -2.45 -0.43; O -0.63 0.88 2.87; O -2.83 0.65 1.09; O 2.54 -0.57 -1.72; O -1.18 2.87 0.32; O -1.97 -2.24 1.31; O -1.56 2.00 -2.24; In 2.50 -2.26 -0.39; In -3.10 1.13 -0.94", "imaginary_wavenumber_cm⁻¹": 393, "over_the_lowest_site_eV": {"r²SCAN": 1.28, "HSE06": 1.28, "DD-PBE0": 1.28, "HISS": 1.3, "HSE06, relaxed": 1.26}, "prefactor_from_r²SCAN's_lowest_site_THz": {"100 °C": 82.0, "200 °C": 85.0, "300 °C": 89.0, "400 °C": 92.0}, "share_of_the_network's_resistance_in_r²SCAN": {"100 °C": "14%", "400 °C": "13%"}}, {"step": "the proton moves to another O", "top": "a saddle", "sites": ["In3", "In2Sn"], "H_moves_Å": 1.95, "film's_change": {"furthest_move": "In by 0.43 Å", "bonds_broken": "1 In–O and 1 Sn–O", "bonds_made": "1 Sn–O"}, "hydrogen": [{"nearest_O_Å": 1.112, "next_O_Å": 1.38, "between_those_O_Å": 2.47, "nearest_O's_metals": "Sn at 2.09 Å (5 O), In at 2.28 Å (5 O), In at 2.33 Å (6 O)", "Bader_charge_e": 0.61}], "atoms_within_3.5_Å_of_the_moving_H_xyz": "H 0.00 0.00 0.00; O -0.97 0.06 -0.54; O 0.99 -0.14 0.95; Sn -1.62 1.39 0.94; In -0.83 -2.20 -0.74; In 2.55 -0.56 -0.39; O -0.08 2.65 0.13; O 1.23 -2.34 -0.90; In 1.44 1.84 1.74; O -0.64 -2.60 1.30; O -0.55 1.51 2.57; In 0.95 -1.79 2.46; O 1.32 1.93 -2.29; O -2.94 -0.13 1.46; In -2.46 0.27 -2.32", "imaginary_wavenumber_cm⁻¹": 476, "over_the_lowest_site_eV": {"r²SCAN": 1.29, "HSE06": 1.41, "DD-PBE0": 1.4, "HISS": 1.59, "HSE06, relaxed": 1.4}, "prefactor_from_r²SCAN's_lowest_site_THz": {"100 °C": 12000.0, "200 °C": 5800.0, "300 °C": 3700.0, "400 °C": 2800.0}, "share_of_the_network's_resistance_in_r²SCAN": {"100 °C": "0%", "400 °C": "1%"}, "sets_the_barrier_in": ["HSE06", "DD-PBE0", "HSE06, relaxed"]}, {"step": "the proton moves to another O", "top": "a saddle", "sites": ["In2Sn", "In3"], "H_moves_Å": 0.81, "film's_change": {"furthest_move": "In by 0.28 Å"}, "hydrogen": [{"nearest_O_Å": 1.102, "next_O_Å": 1.4, "between_those_O_Å": 2.49, "nearest_O's_metals": "Sn at 2.09 Å (6 O), In at 2.15 Å (6 O), In at 2.40 Å (6 O)", "Bader_charge_e": 0.6}], "atoms_within_3.5_Å_of_the_moving_H_xyz": "H 0.00 0.00 0.00; O -0.85 0.12 -0.69; O 0.90 -0.17 1.06; In -1.76 0.95 1.06; O 1.37 1.93 -0.59; In 2.39 -0.52 -0.30; Sn -0.75 -1.75 -1.61; O 1.15 -1.16 -1.93; In -0.37 2.18 -1.81; O -1.71 -1.02 2.07; In 0.24 -1.89 2.21; O -0.42 -2.87 0.32; O -0.38 2.06 2.16; In 1.73 2.16 1.45; O -1.71 2.76 -0.25", "imaginary_wavenumber_cm⁻¹": 205, "over_the_lowest_site_eV": {"r²SCAN": 1.29, "HSE06": 1.38, "DD-PBE0": 1.38, "HISS": 1.57, "HSE06, relaxed": 1.38}, "prefactor_from_r²SCAN's_lowest_site_THz": {"100 °C": 560.0, "200 °C": 340.0, "300 °C": 250.0, "400 °C": 200.0}, "share_of_the_network's_resistance_in_r²SCAN": {"100 °C": "0%", "400 °C": "0%"}, "sets_the_barrier_in": ["HISS"]}], "long-range_barrier_eV": {"r²SCAN": 1.34, "HSE06": 1.41, "DD-PBE0": 1.4, "HISS": 1.57, "HSE06, relaxed": 1.4}, "its_range_across_methods": {"eV": 0.23, "percent_of_their_mean": 16}, "that_barrier_plus_the_lowest_site's_formation_energy_eV": {"r²SCAN": -0.43, "HSE06": -0.28, "DD-PBE0": -0.01, "HISS": 0.2, "HSE06, relaxed": -0.25}, "level_(+1/−1)_between_the_lowest_forms,_with_H⁻_alone_at_−1,_from_the_conduction_edge_eV": {"r²SCAN": 1.76, "HSE06": 1.63, "DD-PBE0": 1.35, "HISS": 1.25, "HSE06, relaxed": 1.59}, "that_level_with_the_lower_of_H⁻_and_a_hydroxyl_beside_two_trapped_electrons_eV": {"r²SCAN": 1.39, "HSE06": 1.27, "DD-PBE0": 0.99, "HISS": 0.96, "HSE06, relaxed": 1.22}, "methods_agree_on_that_one's_sign": true, "diffusivity": {"100 °C": {"log10_of_D_in_cm²/s": {"r²SCAN": -19.7, "HSE06": -18.6, "DD-PBE0": -18.7, "HISS": -19.3, "HSE06, relaxed": -18.2}, "range_in_decades": 1.5, "log10_of_D_at_the_edge": "the same", "proton's_over_deuteron's_in_r²SCAN": 1.8}, "200 °C": {"log10_of_D_in_cm²/s": {"r²SCAN": -16.0, "HSE06": -15.1, "DD-PBE0": -15.2, "HISS": -15.4, "HSE06, relaxed": -14.9}, "range_in_decades": 1.1, "log10_of_D_at_the_edge": "the same", "proton's_over_deuteron's_in_r²SCAN": 1.7}, "300 °C": {"log10_of_D_in_cm²/s": {"r²SCAN": -13.6, "HSE06": -12.8, "DD-PBE0": -12.9, "HISS": -13.0, "HSE06, relaxed": -12.7}, "range_in_decades": 0.9, "log10_of_D_at_the_edge": "the same", "proton's_over_deuteron's_in_r²SCAN": 1.6}, "400 °C": {"log10_of_D_in_cm²/s": {"r²SCAN": -11.9, "HSE06": -11.3, "DD-PBE0": -11.4, "HISS": -11.3, "HSE06, relaxed": -11.2}, "range_in_decades": 0.7, "log10_of_D_at_the_edge": "the same", "proton's_over_deuteron's_in_r²SCAN": 1.6}}, "Arrhenius_fit_of_D": {"activation_energy_eV": {"r²SCAN": 1.29, "HSE06": 1.21, "DD-PBE0": 1.21, "HISS": 1.33, "HSE06, relaxed": 1.17}, "log10_of_D0_in_cm²/s": {"r²SCAN": -2.3, "HSE06": -2.2, "DD-PBE0": -2.3, "HISS": -1.3, "HSE06, relaxed": -2.4}}, "notes": ["The defect was undone at 47 minima of charge +1, and the film gained under 0.05 eV at each.", "At 1 of the converged sites and tops the run in relaxed HSE06 failed or moved away, so the HSE06 single point stands in, plus the others' mean change on relaxing."], "run_times": ["rough r²SCAN relaxations of a search, in our DFT code, 53 runs (155 atoms): 29 to 248 s each on 4 vCPUs (AMD EPYC, Intel Xeon).", "rough r²SCAN searches for saddles, from guesses or nudged elastic bands, with their descents, in our DFT code, 359 runs (156 atoms): 128 to 3,097 s each on 4 vCPUs (AMD EPYC, Intel Xeon).", "r²SCAN relaxation and single point, in our DFT code, 5 runs (156 atoms): 200 to 238 s each on 8 vCPUs (AMD EPYC).", "single points in HSE06, DD-PBE0, HISS, with the search for lower states, in our DFT code, 19 runs (156 atoms): 36 to 81 s each on one H100.", "HSE06 relaxation and single point, in our DFT code, 5 runs (156 atoms): 21 to 36 s each on one H100.", "the whole cell's rough r²SCAN force constants, by finite differences, in our DFT code, 19 runs (156 atoms): 117 to 205 s each on one H100.", "r²SCAN saddle search and single point, in our DFT code, 14 runs (156 atoms): 193 to 499 s each on 8 vCPUs (AMD EPYC, Intel Xeon).", "HSE06 saddle search and single point, in our DFT code, 14 runs (156 atoms): 26 to 44 s each on one H100.", "the molecule H₂ in each method, in our DFT code (2 atoms): 97 s on 8 vCPUs (AMD EPYC)."]}